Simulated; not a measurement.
{"formula": "Ca3CoMnO6", "space_group": "C2/c", "property": "lattice thermal conductivity", "of": {"temperature_K": 300}, "method": {"name": "harmonic phonons by finite displacements in r²SCAN+U", "program": "Our DFT code for the forces and phonopy 4.13 for the interpolation, with our own scripts for the force constants and sums", "known_error": "In our tests of r²SCAN, 11 of 136 crystals with a measured structure had an imaginary mode, and in 7 crystals whose lowest mode was at 20i to 73i cm⁻¹, VASP's lay within 9 cm⁻¹ of it."}, "notes": ["Wavevectors q are in the reciprocal axes of the conventional cell.", "The remaining notes are on the crystal's structure and ground state.", "In our tests on oxides, the gap in r²SCAN with a U missed measured ones by 0.5 eV on average, and was about as often too wide as too narrow.", "r²SCAN+U can choose the wrong magnetic order, or give one to a crystal that really has none.", "With a U, an order of the d orbitals can distort a crystal far more than it really does."], "caution": "Some of these results are doubtful; see the notes after them.", "values": {"conductivity_W_per_m_K": null}, "structure": {"cell": {"a": 8.809, "b": 9.118, "c": 6.32, "beta": 92.64}, "sites": [["Ca", "4e", 0, 0.1107, 0.25], ["Ca", "8f", 0.1829, 0.43, 0.3877], ["Co", "4e", 0, 0.7454, 0.25], ["Mn", "4c", 0.25, 0.25, 0], ["O", "8f", 0.0644, 0.3508, 0.0434], ["O", "8f", 0.1309, 0.0845, 0.9156], ["O", "8f", 0.2333, 0.3142, 0.7137]], "relaxed_in": "r²SCAN+U (U = 2.3 eV on Co and 1.7 eV on Mn)", "starting_structure": "a measured one from the Crystallography Open Database"}, "ground_state": {"method": "r²SCAN+U", "program": "our DFT code", "energy_above_hull_meV_per_atom": 0, "magnetic_order": "ferrimagnetic"}, "notes_on_the_results": {"notes": ["No conductivity was calculated, since the Boltzmann equation needs every phonon to be real.", "There are imaginary modes at 5 of the 6 wavevectors that were calculated. The lowest calculated mode is 83i cm⁻¹ at the zone-boundary point q = (1, 0, 0). It has 45% of its kinetic energy on Co, 42% on O and 12% on Ca. So the crystal would distort at 0 K, unless zero-point motion prevents it. Heat can make such a structure stable, which harmonic phonons can't show.", "Its d or f orbitals are ordered, and how its modes split depends on which of their states the search found.", "The remaining notes are on the crystal's structure and ground state.", "The crystal's relaxation began in space group R-3c with 22 atoms in the primitive cell, and didn't keep that symmetry."]}, "run_times": {"this_property": ["Our DFT code, r²SCAN+U single point, 161 runs (spin-polarised): from 22 s (22 atoms, 96 k-points) to 5.0 min (44 atoms, 48 k-points) on 16 vCPUs, summing to 7.8 h.", "Our DFT code, PBEsol+U single point, 4 runs (22 atoms, spin-polarised): from 10 s (24 k-points, light settings) to 14 s (36 k-points) on 4 vCPUs (AMD EPYC), summing to 49 s.", "Our DFT code, PBEsol+U search for the lowest filling of the orbitals, 2 runs (22 atoms, 12 k-points, spin-polarised, light settings): 7 to 66 s each on 4 vCPUs (AMD EPYC).", "Our DFT code, PBEsol+U relaxation, 2 runs (22 atoms, spin-polarised): 15 s (150 k-points, 2 steps) and 20 s (36 k-points, 7 steps) on 16 vCPUs (AMD EPYC).", "Our DFT code, PBEsol+U single point with band energies, 2 runs (22 atoms, 150 k-points, spin-polarised): 16 s (bands at 10 k-points) and 29 s (bands at 100 k-points) on 16 vCPUs (AMD EPYC).", "Our DFT code, PBEsol+U DFPT permittivity and Born charges with their ground state (22 atoms, 54 k-points, 96-point k-mesh for the field's response in a reduced basis, spin-polarised): 4.1 min on 16 vCPUs (AMD EPYC).", "phonopy, phonon spectrum and thermal properties from given force constants (22 atoms): 22 s on 4 vCPUs (Intel Xeon).", "phonopy, phonon density of states from given force constants (22 atoms): 7 s on 4 vCPUs (Intel Xeon).", "Together these used 126 vCPU-hours."]}}